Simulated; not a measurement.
{"formula": "HfBe", "space_group": "Cmcm", "property": "surface energy and work function", "of": {"face": "(1 1 0)", "termination": "Hf, with Be at 0.91 Å beneath it as cut"}, "method": {"name": "r²SCAN on a slab", "program": "dft", "known_error": "In our r²SCAN tests on four faces of Fe and Ni, work functions were 0.25 to 1.0 eV too low, and Fe's mean surface energy matched measurement; other magnets' are untested."}, "notes": ["The slab was started in the crystal's magnetic order, and no other was tried at the face.", "The surface stress is rough: in our test on one face of a metal, it went from 0.8 to 1.9 N/m with the mesh and the thickness.", "The cut breaks 30.5 Hf–Be (2.65 to 2.69 Å) and 20.3 Hf–Hf (3.20 to 3.32 Å) bonds per nm², for the two new faces together.", "The slab is bare and stoichiometric. A learned potential (PET-OMat) chose its cut and starting positions, from which r²SCAN relaxed it. A reconstruction may have been missed, and no other thickness was tried.", "The values leave out spin–orbit coupling.", "The remaining notes are on the crystal's structure and ground state.", "A real form can lie above another if it is made at high pressure or temperature. DFT can also misrank two forms, as r²SCAN puts rutile above anatase, and hcp Co above bcc."], "caution": "The crystal's structure or ground state is in some doubt; see the notes after the results.", "structure": {"cell": {"a": 3.317, "b": 10.032, "c": 3.729}, "sites": [["Hf", "4c", 0, 0.1503, 0.25], ["Be", "4c", 0, 0.439, 0.25]], "relaxed_in": "r²SCAN", "starting_structure": "a calculated one from the Materials Project", "slab": {"atoms": 16, "thickness_A": 12.6, "surface_cell": {"a": 3.73, "b": 5.28, "gamma": 90.0}}}, "values": {"surface_energy_J_per_m2": 2.36, "work_function_eV": 3.03, "tensile_surface_stress_averaged_over_directions_N_per_m": 0.8, "outer_atoms_move_out_from_slab_middle_A": {"Hf": -0.27}}, "ground_state": {"method": "r²SCAN", "program": "dft", "energy_above_hull_meV_per_atom": 45, "magnetic_order": "ferromagnetic", "kind_of_order_is_decided_in_this_method": false}, "notes_on_the_results": {"notes": ["The remaining notes are on the crystal's structure and ground state.", "Another structure of this formula, one built by analogy in space group Pm-3m, lies 7 meV per atom below the crystal.", "The magnetic order is undecided, since the lowest states are too close to rank with confidence. DFT often gives a metal weak moments that the real one lacks, so this one's may not be real."]}, "run_times": {"this_property": ["The learned potential PET-OMat, first guess at the structure, which DFT may not use (4 atoms): 8 s on 4 vCPUs (Intel Xeon).", "The learned potential PET-OMat, screening and relaxations of candidate slabs, 3 runs (at most 96 atoms): from 18 s (1 face) to 1.9 min (12 faces) on 16 vCPUs (AMD EPYC), summing to 2.8 min.", "r²SCAN relaxation in a fixed cell, 4 runs (spin-polarised, cell with vacuum): from 23 s (12 atoms, 110 k-points, 4 steps) to 52 s (16 atoms, 70 k-points, 5 steps) on 16 vCPUs, summing to 2.8 min.", "r²SCAN single point, 6 runs (spin-polarised): from 28 s (4 atoms, 5,202 k-points) to 1.8 min (16 atoms, 165 k-points, cell with vacuum) on 16 vCPUs, summing to 5.2 min.", "Together these used 2.9 vCPU-hours.", "These runs were for 3 cuts of its faces together."]}}